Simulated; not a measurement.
{"material": "Mg(0001) on B-ended VB₂(0001) (aluminium diboride structure)", "family": "metal films on borides", "design": {"metal": "Mg(0001)", "substrate": "VB2(0001):B"}, "interface": "Mg(0001) on B-ended VB₂(0001) (aluminium diboride structure)", "metal_structure": "hcp", "model": "A clean film on a clean face, at 0 K. It is strained to a common cell with at least six of its atoms to a layer, and never to a smaller one or a multiple of that, even where the two lattices match, so it usually meets the face at many different sites. The work of adhesion is the work to part them, or twice the metal's surface energy if that is less. The contact angle follows from it by the Young–Dupré equation.", "method": "r²SCAN+rVV10 with PAW at 450 eV, in the DFT code. The learned potential PET-MAD searched for the face's reconstruction and the film's placing, and DFT relaxed the lowest that it found, with the ceramic's lower half held and the film's outer layers rigid. There is no dipole correction. Each material's crystal and surface energy, and an insulator's band edges, were calculated once beforehand, and aren't among this design's timed runs.", "check_against_measurements": {"summary": "The work of adhesion was compared with published wetting, mostly read at second hand (Samsonov 1973, Passerone 2006 and 2007, and others). Nearly all is of liquid drops, whose works were divided by 0.78, the median ratio of the liquids' measured tensions to the calculated surface energies. On 18 pairs, changes were 1.21 J/m² off, against 1.36 for predicting none. All 18 were calculated to wet fully, though 13 were measured at over 90°, perhaps on oxidised faces. Each value is then twice the metal's surface energy, whatever the substrate. With one disputed pair, Cu on TiB₂, the method is no better than predicting no change. The height is unchecked. Those pairs are all on TiB₂, ZrB₂ and HfB₂, so the other borides are unchecked, as are films of Sb, Bi and compounds.", "properties": {"work of adhesion": {"bar": "missed, with an error in a change of 1.21 J/m² where at most 0.45 was allowed, and 55% of signs right where 80% were needed", "least_change_taken_as_resolved": "1.3 J/m²"}}}, "caution": "Some of these results are doubtful; see the notes after them.", "work_of_adhesion_J_per_m2": 1.33, "work_to_part_J_per_m2": 3.08, "work_to_part_before_sides_relax_J_per_m2": 3.39, "work_to_part_by_PET_MAD_J_per_m2": 3.02, "given_back_as_sides_relax_J_per_m2": {"film": 0.3, "ceramic": 0.02}, "contact_angle_degrees": 0, "metal_surface_energy_J_per_m2": 0.66, "ceramic_surface_energy_mean_of_both_faces_J_per_m2": 3.79, "first_layer_above_highest_ceramic_atom_angstrom": 1.77, "first_layer_to_nearest_ceramic_atom": {"Mg–B": {"least_angstrom": 2.42, "mean_angstrom": 2.45, "film_atoms": 12, "film_atoms_near_the_least": 12, "near_means_within_angstrom": 0.35}, "Mg–V": {"least_angstrom": 3.32, "mean_angstrom": 3.34, "film_atoms": 12, "film_atoms_near_the_least": 12, "near_means_within_angstrom": 0.35}}, "in_the_top_angstrom_of_a_cell_of_the_bare_face": "2 B", "area_angstrom2": 100.2, "film_principal_strains": [-0.0247, -0.0247], "angle_as_laid_between_film_shortest_in_plane_bond_and_face_shortest_repeat_degrees": 16.1, "k_mesh": [3, 3, 1], "structure_relaxed_by_PET_MAD": {"cell_angstrom": [[-10.442, 2.584, 0.0], [-7.459, -7.751, 0.0], [0.0, 0.0, 28.011]], "elements": ["B", "B", "B", "B", "B", "B", "B", "B", "B", "B", "B", "B", "B", "B", "B", "B", "B", "B", "B", "B", "B", "B", "B", "B", "B", "B", "V", "V", "V", "V", "V", "V", "V", "V", "V", "V", "V", "V", "V", "B", "B", "B", "B", "B", "B", "B", "B", "B", "B", "B", "B", "B", "B", "B", "B", "B", "B", "B", "B", "B", "B", "B", "B", "B", "B", "V", "V", "V", "V", "V", "V", "V", "V", "V", "V", "V", "V", "V", "B", "B", "B", "B", "B", "B", "B", "B", "B", "B", "B", "B", "B", "B", "B", "B", "B", "B", "B", "B", "B", "B", "B", "B", "B", "B", "V", "V", "V", "V", "V", "V", "V", "V", "V", "V", "V", "V", "V", "Mg", "Mg", "Mg", "Mg", "Mg", "Mg", "Mg", "Mg", "Mg", "Mg", "Mg", "Mg", "Mg", "Mg", "Mg", "Mg", "Mg", "Mg", "Mg", "Mg", "Mg", "Mg", "Mg", "Mg", "Mg", "Mg", "Mg", "Mg", "Mg", "Mg", "Mg", "Mg", "Mg", "Mg", "Mg", "Mg", "Mg", "Mg", "Mg", "Mg", "Mg", "Mg", "Mg", "Mg", "Mg", "Mg", "Mg", "Mg"], "positions_angstrom": [[-7.465, 0.85, 12.911], [-13.425, -4.307, 12.949], [-11.934, -1.71, 12.938], [-4.475, 0.857, 12.945], [-10.448, -4.301, 12.944], [-8.958, -1.709, 12.908], [-8.945, -6.884, 12.943], [-7.462, -4.304, 12.948], [-5.976, -1.725, 12.941], [-16.401, -4.31, 12.94], [-4.476, -4.304, 12.954], [-2.982, -1.718, 12.948], [-10.427, 0.863, 12.909], [-13.426, -6.036, 12.94], [-11.935, -3.44, 12.947], [-10.435, -0.846, 12.908], [-10.442, -6.026, 12.954], [-8.959, -3.437, 12.939], [-7.472, -0.86, 12.91], [-7.455, -6.027, 12.947], [-5.972, -3.445, 12.943], [-4.476, -0.861, 12.95], [-14.912, -3.445, 12.943], [-13.426, -0.852, 12.942], [-1.482, -0.854, 12.938], [-8.942, 1.713, 12.909], [-14.918, -5.172, 11.346], [-13.428, -2.583, 11.347], [-11.928, 0.004, 11.345], [-11.931, -5.165, 11.348], [-10.441, -2.577, 11.345], [-8.95, 0.002, 11.348], [-8.95, -5.168, 11.348], [-7.462, -2.579, 11.346], [-5.972, -0.001, 11.346], [-5.966, -5.164, 11.347], [-4.473, -2.584, 11.347], [-2.985, 0.003, 11.348], [0.005, -0.002, 11.346], [-7.458, 0.862, 9.866], [-13.425, -4.305, 9.872], [-11.935, -1.721, 9.871], [-4.475, 0.862, 9.872], [-10.443, -4.306, 9.872], [-8.951, -1.722, 9.866], [-8.951, -6.888, 9.872], [-7.46, -4.306, 9.872], [-5.967, -1.722, 9.872], [-16.409, -4.305, 9.871], [-4.476, -4.305, 9.873], [-2.984, -1.72, 9.872], [-10.443, 0.863, 9.865], [-13.425, -6.028, 9.872], [-11.935, -3.444, 9.872], [-10.443, -0.86, 9.865], [-10.442, -6.028, 9.873], [-8.951, -3.445, 9.872], [-7.459, -0.861, 9.866], [-7.459, -6.027, 9.872], [-5.967, -3.445, 9.872], [-4.475, -0.861, 9.872], [-14.917, -3.444, 9.872], [-13.427, -0.86, 9.872], [-1.492, -0.859, 9.872], [-8.95, 1.724, 9.865], [-14.917, -5.167, 8.37], [-13.425, -2.584, 8.37], [-11.934, -0.0, 8.37], [-11.934, -5.167, 8.37], [-10.442, -2.584, 8.37], [-8.95, -0.0, 8.37], [-8.95, -5.167, 8.37], [-7.459, -2.584, 8.37], [-5.967, -0.0, 8.37], [-5.967, -5.167, 8.37], [-4.475, -2.584, 8.37], [-2.983, -0.0, 8.37], [0.0, 0.0, 8.37], [-7.46, 0.862, 6.822], [-13.427, -4.306, 6.822], [-11.935, -1.722, 6.822], [-4.477, 0.862, 6.822], [-10.444, -4.306, 6.822], [-8.952, -1.722, 6.822], [-8.952, -6.889, 6.822], [-7.46, -4.306, 6.822], [-5.968, -1.722, 6.822], [-16.41, -4.306, 6.822], [-4.477, -4.306, 6.822], [-2.985, -1.722, 6.822], [-10.444, 0.862, 6.822], [-13.427, -6.028, 6.821], [-11.935, -3.444, 6.821], [-10.443, -0.861, 6.821], [-10.443, -6.028, 6.821], [-8.952, -3.444, 6.821], [-7.46, -0.861, 6.821], [-7.46, -6.028, 6.821], [-5.968, -3.444, 6.821], [-4.476, -0.861, 6.821], [-14.918, -3.444, 6.821], [-13.427, -0.861, 6.821], [-1.493, -0.861, 6.821], [-8.952, 1.723, 6.821], [-14.919, -5.167, 5.5], [-13.427, -2.583, 5.5], [-11.936, 0.001, 5.5], [-11.936, -5.167, 5.5], [-10.444, -2.583, 5.5], [-8.952, 0.001, 5.5], [-8.952, -5.167, 5.5], [-7.461, -2.583, 5.5], [-5.969, 0.001, 5.5], [-5.969, -5.167, 5.5], [-4.477, -2.583, 5.5], [-2.985, 0.001, 5.5], [-7.461, -7.75, 5.5], [-10.45, -2.487, 14.628], [-13.427, -2.568, 14.675], [-14.911, -5.26, 14.632], [-16.402, -2.587, 14.678], [-17.813, -5.209, 14.63], [-19.312, -7.697, 14.625], [-19.401, -2.575, 14.676], [-20.871, -5.158, 14.678], [-14.926, 0.001, 14.676], [-22.378, -2.59, 14.678], [-23.946, -5.218, 14.634], [-17.989, 0.043, 14.63], [-11.924, -0.926, 17.354], [-14.934, -1.683, 17.303], [-15.799, -4.665, 17.344], [-17.097, 0.56, 17.351], [-17.921, -2.533, 17.328], [-18.752, -5.626, 17.35], [-20.052, -0.414, 17.36], [-20.905, -3.403, 17.307], [-21.656, -6.416, 17.33], [-12.693, -3.838, 17.328], [-23.919, -4.154, 17.349], [-16.432, -7.706, 16.793], [-11.459, -2.539, 19.949], [-14.443, -3.4, 19.949], [-15.188, -6.415, 19.949], [-16.68, -1.247, 19.949], [-17.426, -4.262, 19.949], [-18.172, -7.276, 19.949], [-19.664, -2.109, 19.949], [-20.41, -5.123, 19.949], [-13.697, -0.386, 19.949], [-22.647, -2.97, 19.949], [-23.393, -5.984, 19.949], [-18.918, 0.906, 19.949], [-11.956, -0.817, 22.511], [-14.94, -1.678, 22.511], [-15.686, -4.692, 22.511], [-17.177, 0.475, 22.511], [-17.923, -2.539, 22.511], [-18.669, -5.554, 22.511], [-20.161, -0.386, 22.511], [-20.907, -3.401, 22.511], [-21.653, -6.415, 22.511], [-12.702, -3.831, 22.511], [-23.89, -4.262, 22.511], [-16.432, -7.707, 22.511]]}, "structure_relaxed_by_DFT": {"cell_angstrom": [[-10.442, 2.584, 0.0], [-7.459, -7.751, 0.0], [0.0, 0.0, 28.011]], "elements": ["B", "B", "B", "B", "B", "B", "B", "B", "B", "B", "B", "B", "B", "B", "B", "B", "B", "B", "B", "B", "B", "B", "B", "B", "B", "B", "V", "V", "V", "V", "V", "V", "V", "V", "V", "V", "V", "V", "V", "B", "B", "B", "B", "B", "B", "B", "B", "B", "B", "B", "B", "B", "B", "B", "B", "B", "B", "B", "B", "B", "B", "B", "B", "B", "B", "V", "V", "V", "V", "V", "V", "V", "V", "V", "V", "V", "V", "V", "B", "B", "B", "B", "B", "B", "B", "B", "B", "B", "B", "B", "B", "B", "B", "B", "B", "B", "B", "B", "B", "B", "B", "B", "B", "B", "V", "V", "V", "V", "V", "V", "V", "V", "V", "V", "V", "V", "V", "Mg", "Mg", "Mg", "Mg", "Mg", "Mg", "Mg", "Mg", "Mg", "Mg", "Mg", "Mg", "Mg", "Mg", "Mg", "Mg", "Mg", "Mg", "Mg", "Mg", "Mg", "Mg", "Mg", "Mg", "Mg", "Mg", "Mg", "Mg", "Mg", "Mg", "Mg", "Mg", "Mg", "Mg", "Mg", "Mg", "Mg", "Mg", "Mg", "Mg", "Mg", "Mg", "Mg", "Mg", "Mg", "Mg", "Mg", "Mg"], "positions_angstrom": [[-7.464, 0.853, 12.891], [-13.423, -4.307, 12.916], [-11.925, -1.71, 12.906], [-4.476, 0.862, 12.91], [-10.441, -4.298, 12.909], [-8.954, -1.707, 12.89], [-8.943, -6.887, 12.909], [-7.459, -4.3, 12.914], [-5.976, -1.718, 12.908], [-16.401, -4.312, 12.906], [-4.473, -4.303, 12.932], [-2.977, -1.717, 12.915], [-10.426, 0.863, 12.89], [-13.43, -6.035, 12.908], [-11.931, -3.436, 12.914], [-10.431, -0.847, 12.89], [-10.44, -6.025, 12.932], [-8.953, -3.431, 12.906], [-7.47, -0.856, 12.891], [-7.452, -6.028, 12.914], [-5.969, -3.441, 12.908], [-4.477, -0.86, 12.914], [-14.913, -3.446, 12.909], [-13.42, -0.854, 12.908], [-1.478, -0.858, 12.908], [-8.942, 1.713, 12.891], [-14.917, -5.162, 11.359], [-13.427, -2.583, 11.367], [-11.934, -0.001, 11.358], [-11.928, -5.162, 11.368], [-10.437, -2.585, 11.359], [-8.948, 0.003, 11.365], [-8.948, -5.17, 11.367], [-7.453, -2.581, 11.358], [-5.964, 0.007, 11.359], [-5.964, -5.161, 11.366], [-4.471, -2.584, 11.367], [-2.986, 0.004, 11.367], [-0.002, 0.002, 11.359], [-7.457, 0.863, 9.858], [-13.424, -4.304, 9.862], [-11.934, -1.722, 9.861], [-4.473, 0.863, 9.861], [-10.441, -4.306, 9.862], [-8.949, -1.722, 9.858], [-8.95, -6.888, 9.861], [-7.457, -4.306, 9.862], [-5.964, -1.722, 9.861], [-16.408, -4.303, 9.861], [-4.474, -4.305, 9.863], [-2.984, -1.721, 9.862], [-10.442, 0.863, 9.858], [-13.423, -6.026, 9.861], [-11.933, -3.444, 9.862], [-10.442, -0.86, 9.858], [-10.441, -6.027, 9.864], [-8.949, -3.446, 9.861], [-7.457, -0.86, 9.858], [-7.458, -6.027, 9.862], [-5.965, -3.444, 9.861], [-4.473, -0.86, 9.862], [-14.916, -3.442, 9.861], [-13.426, -0.86, 9.861], [-1.492, -0.859, 9.861], [-8.95, 1.725, 9.858], [-14.917, -5.167, 8.37], [-13.425, -2.584, 8.37], [-11.934, 0.0, 8.37], [-11.934, -5.167, 8.37], [-10.442, -2.584, 8.37], [-8.95, 0.0, 8.37], [-8.95, -5.167, 8.37], [-7.459, -2.584, 8.37], [-5.967, 0.0, 8.37], [-5.967, -5.167, 8.37], [-4.475, -2.584, 8.37], [-2.983, 0.0, 8.37], [0.0, 0.0, 8.37], [-7.46, 0.862, 6.822], [-13.427, -4.306, 6.822], [-11.935, -1.722, 6.822], [-4.477, 0.862, 6.822], [-10.444, -4.306, 6.822], [-8.952, -1.722, 6.822], [-8.952, -6.889, 6.822], [-7.46, -4.306, 6.822], [-5.968, -1.722, 6.822], [-16.41, -4.306, 6.822], [-4.477, -4.306, 6.822], [-2.985, -1.722, 6.822], [-10.444, 0.862, 6.822], [-13.427, -6.028, 6.821], [-11.935, -3.444, 6.821], [-10.443, -0.861, 6.821], [-10.443, -6.028, 6.821], [-8.952, -3.444, 6.821], [-7.46, -0.861, 6.821], [-7.46, -6.028, 6.821], [-5.968, -3.444, 6.821], [-4.476, -0.861, 6.821], [-14.918, -3.444, 6.821], [-13.427, -0.861, 6.821], [-1.493, -0.861, 6.821], [-8.952, 1.723, 6.821], [-14.919, -5.167, 5.5], [-13.427, -2.583, 5.5], [-11.936, 0.001, 5.5], [-11.936, -5.167, 5.5], [-10.444, -2.583, 5.5], [-8.952, 0.001, 5.5], [-8.952, -5.167, 5.5], [-7.461, -2.583, 5.5], [-5.969, 0.001, 5.5], [-5.969, -5.167, 5.5], [-4.477, -2.583, 5.5], [-2.985, 0.001, 5.5], [-7.461, -7.75, 5.5], [-10.452, -2.476, 14.682], [-13.422, -2.562, 14.718], [-14.905, -5.266, 14.684], [-16.398, -2.589, 14.72], [-17.802, -5.203, 14.678], [-19.306, -7.685, 14.678], [-19.402, -2.567, 14.718], [-20.864, -5.156, 14.72], [-14.927, 0.003, 14.718], [-22.38, -2.592, 14.719], [-23.946, -5.225, 14.684], [-17.992, 0.046, 14.683], [-11.927, -0.916, 17.405], [-14.934, -1.688, 17.341], [-15.775, -4.678, 17.391], [-17.11, 0.54, 17.398], [-17.917, -2.541, 17.38], [-18.726, -5.624, 17.393], [-20.072, -0.416, 17.412], [-20.899, -3.411, 17.346], [-21.65, -6.422, 17.379], [-12.696, -3.844, 17.377], [-23.912, -4.182, 17.394], [-16.428, -7.719, 16.792], [-11.457, -2.542, 19.978], [-14.441, -3.403, 19.978], [-15.186, -6.418, 19.978], [-16.678, -1.25, 19.978], [-17.424, -4.264, 19.978], [-18.17, -7.279, 19.978], [-19.662, -2.111, 19.978], [-20.407, -5.126, 19.978], [-13.695, -0.389, 19.978], [-22.645, -2.972, 19.978], [-23.391, -5.987, 19.978], [-18.916, 0.903, 19.978], [-11.954, -0.82, 22.54], [-14.938, -1.681, 22.54], [-15.684, -4.695, 22.54], [-17.175, 0.472, 22.54], [-17.921, -2.542, 22.54], [-18.667, -5.556, 22.54], [-20.159, -0.389, 22.54], [-20.905, -3.403, 22.54], [-21.65, -6.418, 22.54], [-12.7, -3.834, 22.54], [-23.888, -4.264, 22.54], [-16.43, -7.709, 22.54]]}, "work_of_adhesion_is_capped": "The calculated work to part is larger than the metal's own work of cohesion, so the work of adhesion is the latter. The work to part is the interface's, and a margin of under about 0.1 J/m² doesn't settle which would break first.", "notes_on_the_results": {"warnings": ["The first layer's atoms have moved sideways against one another by 1.1 Å in rms, so that layer has turned or rearranged under the rest of the film, and the results are for that structure. In PET-MAD this placing takes 3.02 J/m² to part, against a median of 3.02 for all 16.", "Relaxed from where they part, the two sides would give 3.35 J/m². The work to part is less, since a side lies lower when it's relaxed as it was first made."]}, "run_times": ["search of a film's placings with PET-MAD (165 atoms): 194 s on 16 vCPUs (AMD EPYC).", "r²SCAN+rVV10 relaxation of a slab, 5 runs (48 to 165 atoms): 25 to 224 s each on 16 vCPUs (AMD EPYC, Intel Xeon)."]}